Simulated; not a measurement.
{"formula": "Y4SnGeN", "space_group": "Cmcm", "property": "orbital make-up of the electronic states", "method": {"name": "r²SCAN, with Löwdin's projections of the states", "program": "our DFT code", "known_error": "In our tests on 61 crystals, our DFT code and VASP agreed within 0.05 eV on a centre and 1 point on a share nine times in ten, but another choice of orbitals often changes a share by 10 to 60% of itself, and typically moves a centre by 0.1 eV, or by 0.3 for an early metal's d and 0.7 for a metal's p."}, "notes": ["Our DFT code projects the states on free atoms' orbitals, made orthogonal by Löwdin's method, and our own script averages over energy, so counts and shares are approximate.", "A shell's centre is the mean energy of the middle 80% of its filled states, over all its element's atoms, and its marks are the means around their 10% and 90% points. Its count includes its share of the bonds, so a formally empty shell has one too.", "What a shell has below the lowest energy that is counted, as in the 2s bands of N, O and F, is left out, so its count can be short.", "Energies are from the Fermi level, and states are counted down to −12 eV, or −17 for Sn 5s and Ge 4s. A shell may have gaps between its marks, so its centre is a mean and needn't be a level. Weight in a distant band can pull a mark far out, and the centre too.", "Densities of states are of both spins, and are converged to about 5%, except beside narrow peaks and in dips. Those at the Fermi level are averaged over about 0.1 eV, so beside a steep edge they take in its tail.", "The rest of the states lies in shells that aren't named, such as most elements' outer s, or in no orbital, as between the atoms. Most metals' empty p shells aren't projected on, so their neighbours' counts and shares take in part of that weight.", "The d shell of Y is wide enough to take in part of the neighbours' states, so its weight in the filled states and at the Fermi level can be too high.", "These states are calculated without spin–orbit coupling, which would split Sn 5p."], "caution": "The crystal's structure or ground state is in some doubt; see the notes after the results.", "values": {"filled_shells": {"Y 4d": {"electrons_per_atom": 1.8, "centre_eV": -2.72, "lower_mark_eV": -6.4, "upper_mark_eV": -0.6}, "Sn 5s": {"electrons_per_atom": 1.3, "centre_eV": -7.84, "lower_mark_eV": -8.2, "upper_mark_eV": -6.5}, "Sn 5p": {"electrons_per_atom": 3.3, "centre_eV": -2.35, "lower_mark_eV": -3.6, "upper_mark_eV": -1.4}, "Ge 4s": {"electrons_per_atom": 1.4, "centre_eV": -8.54, "lower_mark_eV": -8.9, "upper_mark_eV": -7.4}, "Ge 4p": {"electrons_per_atom": 3.3, "centre_eV": -2.27, "lower_mark_eV": -3.5, "upper_mark_eV": -1.4}, "N 2p": {"electrons_per_atom": 4.1, "centre_eV": -4.11, "lower_mark_eV": -5.1, "upper_mark_eV": -2.9}}, "states_at_the_fermi_level_per_eV_per_atom": 0.69, "mean_states_per_eV_per_atom_in_ranges_from_the_fermi_level": {"−1.5 to 0 eV": 0.21, "−0.3 to 0 eV": 0.42, "0 to 0.3 eV": 0.93, "0 to 1.5 eV": 0.74}, "shares_at_the_fermi_level_percent": {"Y 4d": 89, "Sn 5p": 2, "Ge 4p": 2, "N 2p": 1, "the rest": 5}, "states_at_the_fermi_level_per_eV_per_atom_of_its_element": {"Y 4d": 1.08, "Sn 5s": 0.009, "Sn 5p": 0.12, "Ge 4s": 0.009, "Ge 4p": 0.12, "N 2p": 0.072}}, "structure": {"cell": {"a": 6.543, "b": 15.678, "c": 6.549}, "sites": [["Y", "4c", 0, 0.0802, 0.25], ["Y", "4c", 0, 0.412, 0.25], ["Y", "8d", 0.25, 0.25, 0], ["Sn", "4c", 0, 0.607, 0.25], ["Ge", "4c", 0, 0.8866, 0.25], ["N", "4c", 0, 0.2484, 0.25]], "relaxed_in": "r²SCAN", "starting_structure": "a calculated one from the Alexandria database"}, "ground_state": {"method": "r²SCAN", "program": "our DFT code", "energy_above_hull_meV_per_atom": 93, "magnetic_order": "ferromagnetic", "kind_of_order_is_decided_in_this_method": false}, "notes_on_the_results": {"notes": ["Within 1.5 eV of the Fermi level the density of states, per eV and atom and averaged over about 0.1 eV, is highest (1.07) at the upper end of that range. Within 1.5 eV of the Fermi level it is lowest (0.028) at −0.60 eV.", "The remaining notes are on the crystal's structure and ground state.", "The magnetic order is undecided, since the lowest states are too close to rank with confidence. DFT often gives a metal weak moments that the real one lacks, so this one's may not be real."]}, "run_times": {"this_property": ["Our DFT code, r²SCAN single point with density of states, 2 runs (14 atoms, 1,210-point k-mesh for the density of states, spin-polarised): 2.2 min (648 k-points) and 2.5 min (6×6×6 k-mesh) on 16 vCPUs."]}}